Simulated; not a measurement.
{"formula": "Ba2AgAu", "space_group": "P2_1/m", "property": "Mössbauer parameters", "of": {"nucleus": "197Au"}, "method": {"name": "r²SCAN", "program": "dft", "known_error": "Those of linear gold(I) were 11 to 38% too small, and those of square-planar gold(III) up to 1.9 mm/s off, most of all where the measured one is near zero."}, "notes": ["Spin–orbit coupling is left out, which can move the gradients at and beside Au. In our tests it moved some heavy elements' by next to nothing, and Bi's in Bi₂Se₃ by over half.", "The line was fitted to shifts from −1.47 to +2.45 mm/s, so one outside that range may be further off."], "structure": {"cell": {"a": 6.519, "b": 4.99, "c": 8.557, "beta": 90.43}, "sites": [["Ba", "2e", 0.1295, 0.25, 0.1927], ["Ba", "2e", 0.358, 0.25, 0.6746], ["Ag", "2e", 0.6116, 0.25, 0.0318], ["Au", "2e", 0.8581, 0.25, 0.54]], "relaxed_in": "r²SCAN", "starting_structure": "a calculated one from the Open Quantum Materials Database"}, "values": {"sites": {"Au": {"isomer_shift_mm_per_s": null, "quadrupole_splitting_mm_per_s": 1.1, "Vzz_1e21_V_per_m2": 10.3, "asymmetry": 0.21, "Vzz_axis": "at 90° to its shortest bond (to Au)"}}}, "ground_state": {"method": "r²SCAN", "program": "dft", "energy_above_hull_meV_per_atom": 0, "magnetic_order": "none"}, "notes_on_the_results": {"notes": ["The parameters are for atoms at rest. Velocities are for the γ ray of 77.3 keV. The splitting has the sign of eQVzz, for the ground level's tabulated quadrupole moment Q of +547 mb (Stone, IAEA, INDC(NDS)-0833, 2021).", "At Au the isomer shift comes out as +7.08 mm/s.", "By Löwdin's projections in the DFT code, Au's d orbitals hold 9.71 electrons, and dxy + dx²−y² − (dxz + dyz)/2 − dz² is 0.00, with z along the axis of Vzz. These counts move charge from anions to cations, so they compare only between sites with like neighbours, and to about 0.03 electron. A positive imbalance makes Vzz more positive, but uneven p orbitals, which aren't counted, often outweigh it.", "The isomer shift is against a source in Pt, from the density at the nucleus by a straight line that is fitted to the measured shifts of 12 sites. It misses those by nearly a fifth of their range, so the shift isn't given as a value."]}, "run_times": {"this_property": ["r²SCAN single point with electric field gradients (8 atoms, 1,386 k-points): 44 s on 16 vCPUs (Intel Xeon).", "r²SCAN single point with electric field gradients on a coarser k-mesh as a check (8 atoms, 630 k-points): 1.8 min on 4 vCPUs (Intel Xeon).", "r²SCAN single point (8 atoms, 300 k-points): 19 s on 16 vCPUs (AMD EPYC).", "Together these used 24 vCPU-minutes."]}}